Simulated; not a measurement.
{"formula": "La5Ga", "space_group": "C2/m", "property": "electric field gradients and quadrupole couplings", "method": {"name": "r²SCAN", "program": "dft", "known_error": "These runs use the DFT code's usual PAW data, as the ground state did."}, "notes": ["The gradients are for atoms at rest. Vzz is the tensor's principal value of largest size. A coupling is the size of eQVzz/h, for the isotope's tabulated quadrupole moment Q (Stone, IAEA, INDC(NDS)-0833, 2021). A site's number counts its element's sites in the structure's order.", "The gradients are those of the magnetic state, whose order, uneven filling of the orbitals or slight distortion can give a site a gradient or an asymmetry that the structure's symmetry forbids. Where it makes a site's atoms differ, the largest is given. An NQR line leaves out the hyperfine field of that order, which would split it."], "caution": "Some of these results are doubtful; see the notes after them.", "structure": {"cell": {"a": 12.78, "b": 3.91, "c": 8.962, "beta": 112.44}, "sites": [["La", "2a", 0, 0, 0], ["La", "4i", 0.3394, 0, 0.2103], ["La", "4i", 0.3602, 0, 0.6385], ["Ga", "2c", 0, 0, 0.5]], "relaxed_in": "r²SCAN", "starting_structure": "a calculated one from the Alexandria database"}, "values": {"sites": {"La1": {"Vzz_1e21_V_per_m2": 7.56, "asymmetry": 0.31, "isotope": "139La", "quadrupole_coupling_size_MHz": 37.7, "highest_NQR_line_MHz": 7.99}, "La2": {"Vzz_1e21_V_per_m2": 6.54, "asymmetry": 0.54, "isotope": "139La", "quadrupole_coupling_size_MHz": 32.6, "highest_NQR_line_MHz": 6.77}, "La3": {"Vzz_1e21_V_per_m2": 15.1, "asymmetry": 0.03, "isotope": "139La", "quadrupole_coupling_size_MHz": 75.0, "highest_NQR_line_MHz": 16.1}, "Ga": {"Vzz_1e21_V_per_m2": -0.51, "asymmetry": 0.55, "Vzz_axis": "at 76° to its shortest bond (to La)", "isotope": "69Ga", "quadrupole_coupling_size_MHz": 2.13, "highest_NQR_line_MHz": 1.12}}}, "ground_state": {"method": "r²SCAN", "program": "dft", "energy_above_hull_meV_per_atom": null, "magnetic_order": "ferromagnetic", "kind_of_order_is_decided_in_this_method": false}, "notes_on_the_results": {"notes": ["By Löwdin's projections in the DFT code, Ga's p orbital along the axis of Vzz holds 0.75 electrons, and the two across it 0.71 each on average. These counts move charge from anions to cations, so they compare only between sites with like neighbours, and to about 0.03 electron. In our tests an imbalance of under 0.2 electron followed the gradient poorly.", "At La1, La2 and La3, a coarser mesh of k-points may change the gradient by up to a quarter, or by 0.04 × 10²¹ V/m² where it is small.", "The remaining notes are on the crystal's structure and ground state.", "The magnetic order is undecided, since the lowest states are too close to rank with confidence. DFT often gives a metal weak moments that the real one lacks, so this one's may not be real.", "We don't give the energy above the hull, which is in doubt."]}, "run_times": {"this_property": ["r²SCAN single point with electric field gradients (6 atoms, 2,112 k-points, spin-polarised): 7.6 min on 16 vCPUs (Intel Xeon).", "r²SCAN single point with electric field gradients on a coarser k-mesh as a check (6 atoms, 972 k-points, spin-polarised): 95 s on 16 vCPUs (Intel Xeon).", "r²SCAN single point, 2 runs (6 atoms, 540 k-points, spin-polarised): 57 to 68 s each on 16 vCPUs (AMD EPYC).", "Together these used 3.0 vCPU-hours."]}}